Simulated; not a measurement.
{"formula": "KNaTe", "space_group": "Pnma", "property": "point defect", "of": {"defect": "Sr on K's site"}, "method": {"name": "r²SCAN+rVV10 supercell at one k-point, searched from several starting structures in PBEsol, corrected for its size, and set against HSE06's band edges", "program": "VASP 6.6.1, with our DFT code for the band edges and the permittivity, and pydefect 0.10.1 for the correction", "known_error": "Twenty donors' levels were 0.15 eV from measured ones on average, but the seven deeper than 0.1 eV were 0.4 off and the worst 1.4; formation energies were 0.5 eV off for Schottky and Frenkel pairs, nearly all in halides, and a like calculation of neutral oxygen vacancies was 0.8 eV off."}, "notes": ["Charges from +1 to −1 were calculated, in a supercell of 48 atoms whose images lie 12.5 Å apart. There, at one k-point, VASP relaxed eight defect structures with PBEsol, and then, with r²SCAN+rVV10, the best at each charge that the defect held. A relaxation stops, often at its first step in the second functional, once it is predicted to gain under 4 meV more in the first or 8 meV in the second, and that gain is counted. One that runs out of steps may have up to 50 meV left. The size correction (after Kumagai and Oba) uses a static permittivity of 7.4 to 8.1 by axis.", "A DX centre isn't ruled out, since the search has missed that deep state of charge −1 in other such donors. Only the nearest neighbours are listed, so longer bonds may be left out. HSE06 often makes so wide a gap too narrow, by a few tenths of an eV or, in the widest, by over 2 eV, so levels may lie further from one edge or both than is given, and one just inside the true gap may be missed. The edges' error also passes into the formation energies of charged states, and of those with a shallow or localised carrier.", "The remaining notes are on the crystal's structure and ground state.", "The gap in r²SCAN+rVV10 is typically 20 to 30% too narrow, by our tests.", "With spin–orbit coupling a gap in r²SCAN+rVV10 is usually too narrow, so it needn't be nearer the real one than the gap without."], "structure": {"cell": {"a": 8.491, "b": 5.106, "c": 9.186}, "sites": [["K", "4c", 0.0113, 0.25, 0.1892], ["Na", "4c", 0.1473, 0.25, 0.5747], ["Te", "4c", 0.2767, 0.25, 0.8952]], "relaxed_in": "r²SCAN+rVV10", "starting_structure": "a measured one from the Crystallography Open Database"}, "values": {"host_band_gap_eV": 2.89, "stable_charges": [1, 0], "further_charges_may_be_stable": true, "transition_levels": [{"charges": "+1/0", "above_valence_band_eV": 2.84, "below_conduction_band_eV": 0.06, "kind": "shallow donor"}], "formation_energy_with_fermi_level_at_valence_band_top_eV": {"+1": -1.92, "0": 0.92}, "formation_energy_with_fermi_level_in_mid_gap_eV": -0.48, "growth_for_these_energies": {"favours_the_defect": "most", "chemical_potentials_from_elements_at_0_K_eV": {"Sr": -0.46, "K": 0.0}, "in_equilibrium_with": ["elemental Na", "solid SrTe from the Materials Project"]}}, "ground_state": {"method": "r²SCAN+rVV10", "program": "our DFT code", "energy_above_hull_meV_per_atom": 0, "magnetic_order": "none"}, "notes_on_the_results": {"notes": ["Aligned by the mean electrostatic potential, HSE06's valence-band top lies 0.27 eV below r²SCAN+rVV10's, and its conduction-band bottom 0.04 eV below r²SCAN+rVV10's, whose gap is 2.66 eV with the supercell's settings. These values leave out spin–orbit coupling, which narrows the ground state's gap by 0.20 eV. Unless it is said below, a deep level stays put while those edges move, so its depth changes by that edge's shift.", "The level (+1/0) is shallow: no deeper state of its electron was found by a search that began in PBEsol, and a hydrogen-like model with a calculated band mass of 0.24 free-electron masses binds it by roughly 0.055 eV.", "At a charge of +1, it has 5 Te at 3.34 to 3.44 Å and 6 Na at 3.68 to 4.08 Å, where K had 5 Te at 3.52 to 3.65 Å and 6 Na at 3.61 to 4.00 Å.", "With the Fermi level less than 1.92 eV above the valence-band top its energy is below zero, so it would form until it had pushed the Fermi level back.", "The remaining notes are on the crystal's structure and ground state.", "An estimate puts this formula's other structure higher. It rests on a stored DFT result in our DFT code's r²SCAN, shifted by a fit to the scale of our DFT code's r²SCAN+rVV10. Only the shift depends on a structure that a learned potential relaxed."]}, "run_times": {"this_property": ["Our DFT code, r²SCAN single point, 2 runs (12 atoms): 6 s (24 k-points) and 15 s (90 k-points) on 4 vCPUs (Intel Xeon).", "Our DFT code, r²SCAN single point with band energies (12 atoms, 24 k-points, bands at 54 k-points): 7 s on 16 vCPUs (Intel Xeon).", "Our DFT code, r²SCAN single point with band energies, 2 runs (12 atoms, bands at 4 k-points): 9 s (24 k-points) and 12 s (54 k-points) on 4 vCPUs (Intel Xeon).", "Our DFT code, HSE06 single point (12 atoms, 45 k-points): 58 s on 16 vCPUs (Intel Xeon).", "Our DFT code, r²SCAN DFPT Γ-point phonons, permittivity and Born charges with their ground state (12 atoms, 54 k-points, 360-point k-mesh for the field's response in a reduced basis): 7.0 min on 16 vCPUs (Intel Xeon).", "pydefect, finite-size charge corrections, 7 runs: 2 to 3 s each on 4 vCPUs (AMD EPYC), summing to 16 s.", "Its runs, timed or not, include those on the perfect crystal, and any on an element, but not those behind its hull of competing phases."]}}